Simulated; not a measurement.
{"formula": "W7Mo", "space_group": "Im-3m", "property": "optical response and colour of a metal", "method": {"name": "r²SCAN", "program": "dft", "known_error": "In our tests on 21 metals, its reflectance near 633 nm missed the measured one by 4 percentage points in the median, but by 19 to 28 in copper, TiN and AuAl₂, and in an earlier test by 38 in VN."}, "notes": ["The spectrum is that of independent particles, without local fields or spin–orbit coupling. The free electrons' damping isn't calculated, but taken as 0.1 eV. The transitions between bands are smeared by 0.1 eV, and their lifetimes, which would smooth peaks and dips, are left out.", "A reflectance is a flat surface's at normal incidence, and the colour is that of its mirror reflection in daylight. They and ε are means over polarisations. The film is free-standing and has that mean ε, and the sunlight is AM1.5G. The sphere is far smaller than the wavelength, and a value for a range is a mean over photon energy.", "The lowest plasmon is taken as the first energy at which ε₁ rises through zero with an ε₂ under 2, or under 5 if that zero is sharp. The strongest peak of energy loss can lie far higher. Over 8 eV ε₁ often grazes zero, so the plasmon can be many eV wide, and another zero could have counted. Its energy hasn't been tested against measurement."], "values": {"unscreened_plasma_energy_of_free_electrons_eV": 7.44, "lowest_plasmon_eV": 15.72, "interband_onset_eV": null, "reflectance_percent": {"450 nm": 52, "550 nm": 56, "633 nm": 55, "650 nm": 55}, "permittivity_at_633_nm": {"ε1": 5.7, "ε2": 26}, "interband_ε2": {"0.5 eV": 18, "0.75 eV": 28, "1 eV": 19, "1.25 eV": 17, "1.5 eV": 19, "2 eV": 26, "3 eV": 20, "5 eV": 22}, "colour_CIELAB": {"L*": 79, "a*": -2, "b*": 3, "C*": 3}, "sunlight_absorbed_by_an_opaque_piece_percent": 38, "daylight_through_a_10_nm_film_percent": 17, "absorption_of_a_small_sphere_in_water_um2_per_um3": {"400 to 700 nm": 10, "700 to 1350 nm": 5.5}, "mean_interband_ε2_from_800_to_2500_nm": 21}, "structure": {"cell": {"a": 6.336}, "sites": [["W", "6b", 0, 0.5, 0.5], ["W", "8c", 0.25, 0.25, 0.25], ["Mo", "2a", 0, 0, 0]], "relaxed_in": "r²SCAN", "starting_structure": "an ordered model of a disordered alloy, made by putting other elements into a structure from the Materials Project or the Crystallography Open Database and relaxing it with the learned potential PET-OMat"}, "ground_state": {"method": "r²SCAN", "program": "dft", "energy_above_hull_meV_per_atom": 8, "magnetic_order": "none"}, "notes_on_the_results": {"notes": ["The mean ε₁ first rises through zero at 1.46 eV, but with an ε₂ of 20 that is too damped to count as a plasmon. The lowest zero that is sharp, or has little loss, is the plasmon at 15.72 eV.", "Up to 8 eV, the mean ε₂ of the transitions between bands has local peaks of 29 at 0.7 eV, 26 at 2.2 eV and 28 at 5.5 eV. It is already over 1 at 0.3 eV, the lowest energy that is looked at, so no onset is given. A clear window, in which it stays under 1 just above the plasmon, is looked for only where the plasmon lies under 5 eV.", "The absorption of a small sphere of it in water has no strong, clear peak between 0.5 and 5 eV, but rises to 22 μm² per μm³ by 5 eV. The sphere's plasmon needs ε₁ near −3.5 and a small ε₂.", "The remaining notes are on the crystal's structure and ground state.", "The crystal lies 8 meV per atom above another structure of this formula, one from Alexandria in space group R-3m."]}, "run_times": {"this_property": ["r²SCAN single point with independent-particle optics (8 atoms, 8×8×8 k-mesh, 79 empty bands): 3.3 min on 4 vCPUs (AMD EPYC)."]}}